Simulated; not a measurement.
{"series": "Ions by the loss of X from Mo(NH2)X, in the gas", "what_changes": "the ligand X", "about": "These values are gathered from the members' own records, and the series may have further members that aren't given here. A pair of members is compared in the methods that have both. The methods disagree on it if two put it in opposite orders, each by more than any stated margin, and it's otherwise too close to tell if one is within that margin. Signs are counted likewise. A percentage is null where the mean size is within the margin. Agreement between methods doesn't show that they're right.", "quantities": [{"quantity": "the threshold at 0 K of dissociative attachment, with the electron on what is lost, in eV", "methods_and_checks": ["A threshold is the least energy that an electron has to bring for the parts at rest, with no barrier or resonance calculated, and a negative one means that the step gives out energy. Single points in PySCF, in a triple-zeta basis with diffuse functions (quadruple zeta for CCSD(T)), on ωB97X-D3(BJ) structures, with a shared spin–orbit shift and, unless the value is vertical, zero-point energy. A member may never have been made. Each ion has the lowest form that any start reached. Other isomers weren't searched for, and may lie lower. Thresholds of attachment aren't checked against measurements."], "members": [{"member": "e⁻ + MoCp(NH2) → Mo(NH2) + Cp⁻ (X = Cp)", "note": "Mo(NH2) keeps 1 imaginary mode, of up to 197i cm⁻¹, which pushing the atoms that way didn't remove.", "ωB97M-V": 2.08, "PBE0-D3(BJ)": 2.01, "r²SCAN-D4": 1.89, "B2GP-PLYP-D3(BJ)": 2.3, "CCSD(T)": 2.23}, {"member": "e⁻ + MoF(NH2) → Mo(NH2) + F⁻ (X = F)", "note": "Mo(NH2) keeps 1 imaginary mode, of up to 197i cm⁻¹, which pushing the atoms that way didn't remove.", "ωB97M-V": 2.25, "PBE0-D3(BJ)": 2.24, "r²SCAN-D4": 2.31, "B2GP-PLYP-D3(BJ)": 2.26, "CCSD(T)": 2.28}, {"member": "e⁻ + MoCl(NH2) → Mo(NH2) + Cl⁻ (X = Cl)", "note": "Mo(NH2) keeps 1 imaginary mode, of up to 197i cm⁻¹, which pushing the atoms that way didn't remove.", "ωB97M-V": 0.87, "PBE0-D3(BJ)": 0.9, "r²SCAN-D4": 0.89, "B2GP-PLYP-D3(BJ)": 0.99, "CCSD(T)": 0.95}, {"member": "e⁻ + Mo(NH2)2 → Mo(NH2) + NH2⁻ (X = NH2, amido)", "note": "Mo(NH2) keeps 1 imaginary mode, of up to 197i cm⁻¹, which pushing the atoms that way didn't remove.", "ωB97M-V": 2.93, "PBE0-D3(BJ)": 2.99, "r²SCAN-D4": 2.95, "B2GP-PLYP-D3(BJ)": 3.02, "CCSD(T)": 2.97}], "agreement": {"margin": 0.05, "all methods": {"on_each_member's_sign": {"agree": 4, "disagree": 0}, "on_each_pair's_order": {"agree": 5, "disagree": 0, "too_close_to_tell": 1}}, "PBE0-D3(BJ) against ωB97M-V": {"on_each_member's_sign": {"agree": 4, "disagree": 0}, "on_each_pair's_order": {"agree": 6, "disagree": 0}, "mean_difference": 0.0025, "mean_absolute_difference_as_percent_of_the_mean_size": 2.1, "mean_absolute_difference_in_changes_between_members_as_percent_of_their_mean_size": 6.8}, "r²SCAN-D4 against ωB97M-V": {"on_each_member's_sign": {"agree": 4, "disagree": 0}, "on_each_pair's_order": {"agree": 6, "disagree": 0}, "mean_difference": -0.0225, "mean_absolute_difference_as_percent_of_the_mean_size": 3.6, "mean_absolute_difference_in_changes_between_members_as_percent_of_their_mean_size": 11.8}, "B2GP-PLYP-D3(BJ) against ωB97M-V": {"on_each_member's_sign": {"agree": 4, "disagree": 0}, "on_each_pair's_order": {"agree": 5, "disagree": 0, "too_close_to_tell": 1}, "mean_difference": 0.11, "mean_absolute_difference_as_percent_of_the_mean_size": 5.4, "mean_absolute_difference_in_changes_between_members_as_percent_of_their_mean_size": 10.4}, "CCSD(T) against ωB97M-V": {"on_each_member's_sign": {"agree": 4, "disagree": 0}, "on_each_pair's_order": {"agree": 5, "disagree": 0, "too_close_to_tell": 1}, "mean_difference": 0.075, "mean_absolute_difference_as_percent_of_the_mean_size": 3.7, "mean_absolute_difference_in_changes_between_members_as_percent_of_their_mean_size": 6.3}}}, {"quantity": "the threshold at 0 K of dissociative ionisation, in eV", "methods_and_checks": ["A threshold is the least energy that an electron has to bring for the parts at rest, with no barrier or resonance calculated, and a negative one means that the step gives out energy. Single points in PySCF, in a triple-zeta basis with diffuse functions (quadruple zeta for CCSD(T)), on ωB97X-D3(BJ) structures, with a shared spin–orbit shift and, unless the value is vertical, zero-point energy. A member may never have been made. Each ion has the lowest form that any start reached. Other isomers weren't searched for, and may lie lower. The check that follows covers only the members that are marked as within it. On 16 measured thresholds of dissociative ionisation (of halomethanes, three hydrides and three carbonyls), ωB97M-V is off by a mean of 0.25 eV (2.1%), which passes the limit of 3% that was set beforehand, as do its trends."], "members": [{"member": "e⁻ + MoCp(NH2) → Mo(NH2)⁺ + Cp + 2 e⁻ (X = Cp)", "ωB97M-V": 10.61, "PBE0-D3(BJ)": 10.51, "r²SCAN-D4": 10.36, "B2GP-PLYP-D3(BJ)": 10.86, "CCSD(T)": 10.76}, {"member": "e⁻ + MoF(NH2) → Mo(NH2)⁺ + F + 2 e⁻ (X = F)", "ωB97M-V": 12.33, "PBE0-D3(BJ)": 12.23, "r²SCAN-D4": 12.38, "B2GP-PLYP-D3(BJ)": 12.34, "CCSD(T)": 12.34}, {"member": "e⁻ + MoCl(NH2) → Mo(NH2)⁺ + Cl + 2 e⁻ (X = Cl)", "ωB97M-V": 11.2, "PBE0-D3(BJ)": 11.19, "r²SCAN-D4": 11.24, "B2GP-PLYP-D3(BJ)": 11.22, "CCSD(T)": 11.18}, {"member": "e⁻ + Mo(NH2)2 → Mo(NH2)⁺ + NH2 + 2 e⁻ (X = NH2, amido)", "ωB97M-V": 10.34, "PBE0-D3(BJ)": 10.3, "r²SCAN-D4": 10.26, "B2GP-PLYP-D3(BJ)": 10.39, "CCSD(T)": 10.4}], "agreement": {"margin": 0.05, "all methods": {"on_each_member's_sign": {"agree": 4, "disagree": 0}, "on_each_pair's_order": {"agree": 6, "disagree": 0}}, "PBE0-D3(BJ) against ωB97M-V": {"on_each_member's_sign": {"agree": 4, "disagree": 0}, "on_each_pair's_order": {"agree": 6, "disagree": 0}, "mean_difference": -0.0625, "mean_absolute_difference_as_percent_of_the_mean_size": 0.6, "mean_absolute_difference_in_changes_between_members_as_percent_of_their_mean_size": 5.0}, "r²SCAN-D4 against ωB97M-V": {"on_each_member's_sign": {"agree": 4, "disagree": 0}, "on_each_pair's_order": {"agree": 6, "disagree": 0}, "mean_difference": -0.06, "mean_absolute_difference_as_percent_of_the_mean_size": 0.9, "mean_absolute_difference_in_changes_between_members_as_percent_of_their_mean_size": 15.5}, "B2GP-PLYP-D3(BJ) against ωB97M-V": {"on_each_member's_sign": {"agree": 4, "disagree": 0}, "on_each_pair's_order": {"agree": 6, "disagree": 0}, "mean_difference": 0.0825, "mean_absolute_difference_as_percent_of_the_mean_size": 0.7, "mean_absolute_difference_in_changes_between_members_as_percent_of_their_mean_size": 11.4}, "CCSD(T) against ωB97M-V": {"on_each_member's_sign": {"agree": 4, "disagree": 0}, "on_each_pair's_order": {"agree": 6, "disagree": 0}, "mean_difference": 0.05, "mean_absolute_difference_as_percent_of_the_mean_size": 0.5, "mean_absolute_difference_in_changes_between_members_as_percent_of_their_mean_size": 8.5}}}, {"quantity": "the threshold at 0 K of dissociative attachment, with the electron on what remains, in eV", "methods_and_checks": ["A threshold is the least energy that an electron has to bring for the parts at rest, with no barrier or resonance calculated, and a negative one means that the step gives out energy. Single points in PySCF, in a triple-zeta basis with diffuse functions (quadruple zeta for CCSD(T)), on ωB97X-D3(BJ) structures, with a shared spin–orbit shift and, unless the value is vertical, zero-point energy. A member may never have been made. Each ion has the lowest form that any start reached. Other isomers weren't searched for, and may lie lower. Thresholds of attachment aren't checked against measurements."], "members": [{"member": "e⁻ + MoCp(NH2) → Mo(NH2)⁻ + Cp (X = Cp)", "ωB97M-V": 3.25, "PBE0-D3(BJ)": 3.34, "r²SCAN-D4": 3.18, "B2GP-PLYP-D3(BJ)": 3.62, "CCSD(T)": 3.36}, {"member": "e⁻ + MoF(NH2) → Mo(NH2)⁻ + F (X = F)", "ωB97M-V": 4.97, "PBE0-D3(BJ)": 5.06, "r²SCAN-D4": 5.2, "B2GP-PLYP-D3(BJ)": 5.1, "CCSD(T)": 4.94}, {"member": "e⁻ + MoCl(NH2) → Mo(NH2)⁻ + Cl (X = Cl)", "ωB97M-V": 3.84, "PBE0-D3(BJ)": 4.02, "r²SCAN-D4": 4.06, "B2GP-PLYP-D3(BJ)": 3.98, "CCSD(T)": 3.78}, {"member": "e⁻ + Mo(NH2)2 → Mo(NH2)⁻ + NH2 (X = NH2, amido)", "ωB97M-V": 2.99, "PBE0-D3(BJ)": 3.13, "r²SCAN-D4": 3.08, "B2GP-PLYP-D3(BJ)": 3.15, "CCSD(T)": 3.0}], "agreement": {"margin": 0.05, "all methods": {"on_each_member's_sign": {"agree": 4, "disagree": 0}, "on_each_pair's_order": {"agree": 6, "disagree": 0}}, "PBE0-D3(BJ) against ωB97M-V": {"on_each_member's_sign": {"agree": 4, "disagree": 0}, "on_each_pair's_order": {"agree": 6, "disagree": 0}, "mean_difference": 0.125, "mean_absolute_difference_as_percent_of_the_mean_size": 3.3, "mean_absolute_difference_in_changes_between_members_as_percent_of_their_mean_size": 4.9}, "r²SCAN-D4 against ωB97M-V": {"on_each_member's_sign": {"agree": 4, "disagree": 0}, "on_each_pair's_order": {"agree": 6, "disagree": 0}, "mean_difference": 0.118, "mean_absolute_difference_as_percent_of_the_mean_size": 4.1, "mean_absolute_difference_in_changes_between_members_as_percent_of_their_mean_size": 15.8}, "B2GP-PLYP-D3(BJ) against ωB97M-V": {"on_each_member's_sign": {"agree": 4, "disagree": 0}, "on_each_pair's_order": {"agree": 6, "disagree": 0}, "mean_difference": 0.2, "mean_absolute_difference_as_percent_of_the_mean_size": 5.3, "mean_absolute_difference_in_changes_between_members_as_percent_of_their_mean_size": 11.3}, "CCSD(T) against ωB97M-V": {"on_each_member's_sign": {"agree": 4, "disagree": 0}, "on_each_pair's_order": {"agree": 6, "disagree": 0}, "mean_difference": 0.0075, "mean_absolute_difference_as_percent_of_the_mean_size": 1.4, "mean_absolute_difference_in_changes_between_members_as_percent_of_their_mean_size": 8.4}}}]}